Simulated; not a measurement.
{"material": "V₃Ge on GaSb(001)", "family": "metallic compounds on III–V and II–VI semiconductors", "design": {"semiconductor": "GaSb", "face": "(001)", "contact": "V3Ge"}, "name": "V₃Ge on GaSb(001)", "semiconductor": "GaSb", "semiconductor_face": "(001)", "contact": "V3Ge", "contact_structure": "relaxed from COD 1538974", "contact_space_group": "Pm-3n", "spin": "none, so any magnetic order is left out", "terminating_element": null, "segregated_element": null, "method": "Periodic cells of alternating semiconductor and contact, each with two interfaces and its own orientation of the contact, which takes the strain. The learned potential PET-MAD chose each cell's endings and arrangement. Our DFT code then relaxed all but the semiconductor's middle in r²SCAN (PAW, 480 eV). A barrier joins r²SCAN's Fermi level to the bulk's HSE06 band edges through the electrostatic potential in that middle, with spin–orbit coupling in the valence edge. It and the interface energy are means of the cell's two interfaces. The interface energy is against the bulk semiconductor and the strained contact, whose strain energy is the learned potential's, at the chemical potentials given, which are in the middle of any range that is left free, and against the pure element for any added atoms. That with no reservoir has each cell at the potentials that favour it least, of those that the two crystals allow. A relaxation has settled once its forces are under 0.12 eV/Å and the next step promises under 0.03 eV, or once they are under 0.35 eV/Å and two steps have gained under 0.03 eV.", "check_against_measurements": {"summary": "This method failed its comparison with measurements on such contacts. Against 47 published barriers of cleanly laid contacts on III–V crystals, nearly all pure metals and two on an antimony-covered face, it was 0.30 eV off (root mean square), and 0.19 eV too low on average. The difference between two contacts on one crystal was 0.22 eV off, which is worse than the 0.17 eV of predicting none, though the difference between two semiconductors under one metal did beat that. These compounds, the ordered alloys and interface energies are unchecked. So these values are this method's, and aren't known to be a real contact's.", "properties": {}}, "notes": ["with one cell, the barrier is that of the arrangement found, and another search could give a different one", "every interface is clean and at 0 K; the search lets the outer 3 to 4 Å of each crystal mix, which for a reactive metal can take up most or all of the contact, as that may be only 11 Å thick", "the search is short and can miss the lowest arrangement, and the barriers have no image lowering or band bending", "the k-mesh is shifted to leave out the zone's centre, so states at a band's very edge aren't sampled; a negative barrier means that the Fermi level lies in the band, and its size is rough", "VASP supplied the band edges' small steps from the k-mesh to the true extrema, and the spin–orbit shift"], "caution": "Some of these results are doubtful; see the notes after them.", "electron_barrier_eV": 0.44, "hole_barrier_eV": 0.1, "hse06_band_gap_eV": 0.54, "interface_energy_J_per_m2": 1.34, "interface_energy_with_no_reservoir_J_per_m2": 1.51, "values_are": "means over the cells", "cells_without_a_result": 0, "barrier_standard_error_eV": 0.33, "barrier_standard_error_is": "from the difference between a cell's two interfaces", "chemical_potentials_against_the_elements_eV": {"Ga": -0.23, "Sb": -0.23, "V": -0.26, "Ge": -0.77}, "cells": [{"contact_face": "(100)", "contact_strains_percent": [2.4, 2.4], "area_angstrom2": 94.0, "formula": "Ga44Ge28Sb40V80", "electron_barrier_eV": 0.44, "hole_barrier_eV": 0.1, "interface_energy_J_per_m2": 1.34, "rough_electron_barriers_at_the_semiconductors_upper_and_lower_faces_from_the_field_in_its_middle_eV": [0.77, 0.11], "k_mesh": [4, 4, 1], "largest_force_eV_per_angstrom": 0.104, "relaxation_settled": true, "thickest_mixed_layer_angstrom": 0.0, "contact_atoms": 108, "contact_atoms_over_3.6_angstrom_from_the_semiconductors": 76, "structure_from_the_learned_potential": {"lattice_angstrom": [[4.336, 8.672, 0.0], [-8.672, 4.336, 0.0], [0.651, -4.22, 41.318]], "species": ["V", "V", "V", "V", "Ge", "V", "Ge", "V", "V", "V", "Ge", "Ge", "V", "V", "V", "V", "Ge", "Ge", "V", "V", "Ge", "Ge", "V", "V", "V", "V", "V", "V", "Ga", "Ga", "Ga", "Ga", "Ga", "Sb", "Ga", "Sb", "Sb", "Sb", "Sb", "Ga", "Ga", "Ga", "Ga", "Ga", "Sb", "Sb", "Sb", "Sb", "Sb", "Ga", "Ga", "Ga", "Ga", "Ga", "Sb", "Sb", "Sb", "Sb", "Sb", "Ga", "Ga", "Ga", "Ga", "Ga", "Sb", "Sb", "Sb", "Sb", "Sb", "Ga", "Ga", "Ga", "Ga", "Ga", "Sb", "Sb", "Sb", "Sb", "Sb", "Ga", "Ga", "Ga", "Ga", "Ga", "Sb", "Sb", "Sb", "Sb", "Sb", "Ga", "Ga", "Ga", "Ga", "Ga", "Sb", "Sb", "Sb", "Sb", "Sb", "Ga", "Ga", "Ga", "Ga", "Ga", "Sb", "Sb", "Sb", "Sb", "Ga", "Sb", "Ga", "Ga", "V", "V", "V", "V", "Ge", "V", "V", "V", "Ge", "Ge", "V", "Ge", "V", "V", "V", "V", "Ge", "V", "V", "Ge", "Ge", "V", "V", "Ge", "V", "V", "V", "V", "V", "V", "V", "V", "V", "V", "V", "V", "Ge", "Ge", "Ge", "Ge", "V", "V", "V", "V", "V", "V", "V", "V", "V", "V", "V", "V", "V", "V", "V", "V", "Ge", "Ge", "Ge", "Ge", "V", "V", "V", "V", "V", "V", "V", "V", "Ge", "Ge", "Ge", "Ge", "V", "V", "V", "V", "V", "V", "V", "V"], "cartesian_positions_angstrom": [[-6.0, 3.24, -15.599], [-2.728, 9.794, -15.603], [-3.836, 7.574, -15.596], [-4.897, 5.464, -15.585], [-0.013, 9.77, -15.572], [-1.662, 1.075, -15.556], [-4.379, 11.942, -15.563], [1.604, 7.619, -15.557], [-0.559, 3.285, -15.54], [0.498, 5.409, -15.549], [-2.194, 5.417, -15.523], [-6.536, 7.614, -15.518], [-1.092, 7.604, -14.375], [-7.642, 5.437, -14.368], [-5.44, 9.788, -14.273], [-3.294, 3.246, -14.214], [-5.455, 4.353, -13.354], [-3.295, 8.688, -13.359], [-1.138, 10.296, -13.322], [-3.256, 11.406, -13.309], [-1.134, 2.196, -13.299], [1.075, 6.478, -13.302], [-3.336, 5.992, -13.27], [1.075, 9.146, -13.258], [3.205, 8.18, -13.218], [-5.426, 7.075, -13.215], [-1.107, 4.926, -13.156], [1.051, 3.772, -13.147], [-1.318, 7.471, -11.929], [-7.437, 5.518, -11.918], [-4.948, 10.574, -11.596], [-3.8, 2.238, -11.502], [-2.187, 10.823, -10.998], [-2.946, 4.644, -10.905], [-0.089, 4.369, -10.871], [-5.912, 8.306, -10.71], [2.123, 8.709, -10.41], [-6.678, 4.394, -9.672], [-2.059, 8.582, -9.669], [-4.285, 4.458, -8.501], [0.231, 8.615, -8.463], [0.019, 4.328, -8.468], [4.045, 8.732, -8.462], [-4.408, 8.554, -8.431], [0.067, 10.866, -6.992], [-4.337, 6.487, -6.843], [-4.41, 10.83, -6.977], [-0.031, 2.196, -6.91], [0.04, 6.471, -6.912], [2.168, 6.504, -5.366], [-2.168, 2.168, -5.366], [-2.168, 6.504, -5.366], [-2.168, 10.84, -5.366], [-6.504, 6.504, -5.366], [2.168, 8.672, -3.833], [-2.168, 4.336, -3.833], [-2.168, 8.672, -3.833], [-6.504, 4.336, -3.833], [-6.504, 8.672, -3.833], [-4.336, 8.672, -2.3], [0.0, 0.0, -2.3], [0.0, 4.336, -2.3], [0.0, 8.672, -2.3], [-4.336, 4.336, -2.3], [-4.336, 10.84, -0.766], [0.0, 2.168, -0.766], [0.0, 6.504, -0.766], [0.0, 10.84, -0.766], [-4.336, 6.504, -0.766], [-2.168, 6.504, 0.766], [-2.168, 10.84, 0.766], [-6.504, 6.504, 0.766], [2.168, 6.504, 0.766], [-2.168, 2.168, 0.766], [-2.168, 8.672, 2.3], [-6.504, 4.336, 2.3], [-6.504, 8.672, 2.3], [2.168, 8.672, 2.3], [-2.168, 4.336, 2.3], [0.0, 4.336, 3.833], [0.0, 8.672, 3.833], [-4.336, 4.336, 3.833], [-4.336, 8.672, 3.833], [0.0, 0.0, 3.833], [0.0, 6.504, 5.366], [0.0, 10.84, 5.366], [-4.336, 6.504, 5.366], [-4.336, 10.84, 5.366], [0.0, 2.168, 5.366], [-6.496, 6.549, 6.873], [2.165, 6.458, 6.958], [-2.233, 2.196, 6.947], [-2.118, 6.442, 6.916], [-2.168, 10.869, 6.894], [-2.148, 8.664, 8.353], [-6.393, 4.401, 8.396], [2.101, 8.659, 8.464], [2.063, 4.27, 8.552], [-2.177, 4.338, 8.576], [0.035, 0.938, 9.463], [-4.326, 7.731, 9.582], [-0.088, 3.378, 10.026], [-4.341, 5.182, 10.044], [-0.091, 8.664, 10.116], [-3.864, 2.307, 11.508], [-1.362, 6.597, 11.607], [-8.259, 4.139, 11.793], [-3.584, 8.647, 11.993], [-2.13, 10.821, 12.382], [1.835, 7.652, 12.566], [-0.246, 3.705, 12.574], [-4.868, 5.119, 12.589], [-2.639, 1.71, 14.024], [-0.458, 6.094, 14.127], [-2.628, 7.123, 14.125], [1.726, 5.064, 14.143], [-6.964, 6.682, 14.159], [-6.975, 3.993, 14.171], [-0.43, 0.7, 14.176], [-4.742, 2.771, 14.176], [-2.629, 4.446, 14.188], [-0.484, 8.782, 14.259], [-4.885, 8.246, 14.255], [-4.775, 10.945, 14.303], [-2.612, 9.887, 15.108], [-0.471, 3.384, 15.14], [-4.795, 5.565, 15.15], [1.702, 7.729, 15.253], [-1.567, 1.231, 16.43], [-7.526, 5.544, 16.425], [-2.08, 5.566, 16.427], [0.611, 5.548, 16.445], [-5.885, 3.388, 16.436], [-3.186, 3.361, 16.438], [-6.428, 7.758, 16.448], [-3.697, 7.723, 16.455], [0.088, 9.912, 16.476], [-1.013, 7.689, 16.487], [-4.252, 12.1, 16.501], [-5.376, 9.864, 16.515], [-0.469, 3.38, 17.566], [-4.801, 5.557, 17.569], [1.71, 7.725, 17.607], [-2.63, 9.897, 17.556], [1.719, 5.002, 18.775], [-2.618, 7.172, 18.769], [-0.445, 0.673, 18.77], [-4.787, 2.839, 18.761], [-6.97, 6.636, 18.768], [-2.634, 4.47, 18.758], [-4.789, 10.973, 18.802], [-0.473, 8.811, 18.785], [-0.483, 6.101, 18.771], [-4.815, 8.271, 18.778], [-2.642, 1.77, 18.772], [-6.978, 3.937, 18.77], [-0.467, 3.387, 19.934], [-4.8, 5.553, 19.93], [1.703, 7.725, 19.95], [-2.629, 9.89, 19.941], [-6.418, 7.736, 21.103], [-2.084, 5.57, 21.09], [-4.247, 12.079, 21.116], [0.088, 9.911, 21.102], [-5.35, 9.871, 21.115], [-1.016, 7.703, 21.101], [-7.516, 5.538, 21.104], [-3.183, 3.368, 21.091], [0.62, 5.554, 21.102], [-3.718, 7.72, 21.101], [-1.547, 1.217, 21.109], [-5.884, 3.388, 21.106], [-0.455, 3.381, 22.262], [-4.802, 5.554, 22.266], [1.711, 7.718, 22.273], [-2.634, 9.89, 22.268], [1.726, 5.002, 23.43], [-2.614, 7.169, 23.422], [-0.448, 0.664, 23.451], [-4.786, 2.836, 23.439], [-6.959, 6.628, 23.438], [-2.638, 4.469, 23.41], [-4.808, 10.978, 23.445], [-0.452, 8.8, 23.42], [-0.476, 6.104, 23.422], [-4.814, 8.269, 23.434], [-2.643, 1.761, 23.444], [-6.98, 3.932, 23.452], [-0.465, 3.373, 24.605], [-4.8, 5.546, 24.656], [1.708, 7.725, 24.67], [-2.627, 9.898, 24.612]]}, "structure_relaxed_in_r2scan": {"lattice_angstrom": [[4.336, 8.672, 0.0], [-8.672, 4.336, 0.0], [0.66, -4.204, 41.292]], "species": ["V", "V", "V", "V", "Ge", "V", "Ge", "V", "V", "V", "Ge", "Ge", "V", "V", "V", "V", "Ge", "Ge", "V", "V", "Ge", "Ge", "V", "V", "V", "V", "V", "V", "Ga", "Ga", "Ga", "Ga", "Ga", "Sb", "Ga", "Sb", "Sb", "Sb", "Sb", "Ga", "Ga", "Ga", "Ga", "Ga", "Sb", "Sb", "Sb", "Sb", "Sb", "Ga", "Ga", "Ga", "Ga", "Ga", "Sb", "Sb", "Sb", "Sb", "Sb", "Ga", "Ga", "Ga", "Ga", "Ga", "Sb", "Sb", "Sb", "Sb", "Sb", "Ga", "Ga", "Ga", "Ga", "Ga", "Sb", "Sb", "Sb", "Sb", "Sb", "Ga", "Ga", "Ga", "Ga", "Ga", "Sb", "Sb", "Sb", "Sb", "Sb", "Ga", "Ga", "Ga", "Ga", "Ga", "Sb", "Sb", "Sb", "Sb", "Sb", "Ga", "Ga", "Ga", "Ga", "Ga", "Sb", "Sb", "Sb", "Sb", "Ga", "Sb", "Ga", "Ga", "V", "V", "V", "V", "Ge", "V", "V", "V", "Ge", "Ge", "V", "Ge", "V", "V", "V", "V", "Ge", "V", "V", "Ge", "Ge", "V", "V", "Ge", "V", "V", "V", "V", "V", "V", "V", "V", "V", "V", "V", "V", "Ge", "Ge", "Ge", "Ge", "V", "V", "V", "V", "V", "V", "V", "V", "V", "V", "V", "V", "V", "V", "V", "V", "Ge", "Ge", "Ge", "Ge", "V", "V", "V", "V", "V", "V", "V", "V", "Ge", "Ge", "Ge", "Ge", "V", "V", "V", "V", "V", "V", "V", "V"], "cartesian_positions_angstrom": [[-6.0, 3.229, -15.586], [-2.734, 9.78, -15.582], [-3.839, 7.571, -15.575], [-4.896, 5.441, -15.574], [-0.015, 9.758, -15.574], [-1.66, 1.064, -15.534], [-4.381, 11.925, -15.564], [1.599, 7.608, -15.539], [-0.566, 3.266, -15.521], [0.51, 5.405, -15.526], [-2.201, 5.408, -15.528], [-6.53, 7.599, -15.518], [-1.096, 7.6, -14.376], [-7.636, 5.414, -14.368], [-5.451, 9.762, -14.281], [-3.281, 3.243, -14.261], [-5.435, 4.331, -13.362], [-3.304, 8.678, -13.354], [-1.151, 10.276, -13.323], [-3.24, 11.402, -13.314], [-1.132, 2.182, -13.296], [1.074, 6.487, -13.299], [-3.33, 5.972, -13.249], [1.06, 9.166, -13.229], [3.219, 8.166, -13.208], [-5.422, 7.058, -13.208], [-1.107, 4.893, -13.164], [1.05, 3.782, -13.157], [-1.27, 7.511, -11.936], [-7.476, 5.466, -11.931], [-5.009, 10.559, -11.583], [-3.731, 2.362, -11.538], [-2.181, 10.826, -10.988], [-2.966, 4.754, -10.826], [-0.07, 4.356, -10.868], [-5.871, 8.249, -10.72], [2.143, 8.733, -10.433], [-6.67, 4.409, -9.676], [-2.041, 8.573, -9.672], [-4.316, 4.447, -8.443], [0.258, 8.614, -8.469], [-0.013, 4.338, -8.451], [4.048, 8.739, -8.465], [-4.382, 8.573, -8.429], [0.07, 10.848, -6.98], [-4.338, 6.506, -6.832], [-4.414, 10.843, -6.974], [-0.036, 2.19, -6.901], [0.04, 6.488, -6.901], [2.168, 6.504, -5.366], [-2.168, 2.168, -5.366], [-2.168, 6.504, -5.366], [-2.168, 10.84, -5.366], [-6.504, 6.504, -5.366], [2.168, 8.672, -3.833], [-2.168, 4.336, -3.833], [-2.168, 8.672, -3.833], [-6.504, 4.336, -3.833], [-6.504, 8.672, -3.833], [-4.336, 8.672, -2.3], [0.0, 0.0, -2.3], [0.0, 4.336, -2.3], [0.0, 8.672, -2.3], [-4.336, 4.336, -2.3], [-4.336, 10.84, -0.766], [0.0, 2.168, -0.766], [0.0, 6.504, -0.766], [0.0, 10.84, -0.766], [-4.336, 6.504, -0.766], [-2.168, 6.504, 0.766], [-2.168, 10.84, 0.766], [-6.504, 6.504, 0.766], [2.168, 6.504, 0.766], [-2.168, 2.168, 0.766], [-2.168, 8.672, 2.3], [-6.504, 4.336, 2.3], [-6.504, 8.672, 2.3], [2.168, 8.672, 2.3], [-2.168, 4.336, 2.3], [0.0, 4.336, 3.833], [0.0, 8.672, 3.833], [-4.336, 4.336, 3.833], [-4.336, 8.672, 3.833], [0.0, 0.0, 3.833], [0.0, 6.504, 5.366], [0.0, 10.84, 5.366], [-4.336, 6.504, 5.366], [-4.336, 10.84, 5.366], [0.0, 2.168, 5.366], [-6.506, 6.548, 6.87], [2.159, 6.444, 6.941], [-2.234, 2.197, 6.955], [-2.119, 6.426, 6.915], [-2.169, 10.902, 6.871], [-2.178, 8.688, 8.301], [-6.427, 4.401, 8.406], [2.08, 8.634, 8.455], [2.02, 4.283, 8.544], [-2.214, 4.33, 8.614], [-0.016, 0.95, 9.472], [-4.351, 7.724, 9.478], [-0.111, 3.392, 10.073], [-4.396, 5.24, 10.031], [-0.134, 8.682, 10.036], [-3.868, 2.184, 11.586], [-1.31, 6.692, 11.609], [-8.201, 4.114, 11.808], [-3.616, 8.553, 11.913], [-2.181, 10.688, 12.474], [1.881, 7.55, 12.57], [-0.186, 3.717, 12.576], [-4.898, 5.012, 12.526], [-2.602, 1.719, 14.033], [-0.409, 6.129, 14.122], [-2.594, 7.158, 14.137], [1.758, 5.046, 14.157], [-6.924, 6.701, 14.148], [-6.969, 3.989, 14.174], [-0.403, 0.712, 14.193], [-4.699, 2.745, 14.185], [-2.602, 4.463, 14.187], [-0.465, 8.782, 14.289], [-4.824, 8.217, 14.257], [-4.75, 10.918, 14.311], [-2.596, 9.868, 15.166], [-0.458, 3.376, 15.12], [-4.765, 5.556, 15.115], [1.736, 7.73, 15.257], [-1.548, 1.236, 16.447], [-7.505, 5.555, 16.412], [-2.058, 5.559, 16.423], [0.637, 5.542, 16.449], [-5.852, 3.393, 16.454], [-3.152, 3.373, 16.429], [-6.417, 7.729, 16.456], [-3.679, 7.731, 16.479], [0.099, 9.903, 16.475], [-0.981, 7.693, 16.495], [-4.228, 12.112, 16.471], [-5.354, 9.87, 16.514], [-0.452, 3.38, 17.576], [-4.783, 5.568, 17.569], [1.725, 7.721, 17.618], [-2.602, 9.904, 17.582], [1.754, 5.0, 18.776], [-2.596, 7.165, 18.779], [-0.422, 0.674, 18.775], [-4.763, 2.841, 18.773], [-6.954, 6.638, 18.767], [-2.621, 4.472, 18.75], [-4.773, 10.98, 18.791], [-0.45, 8.812, 18.788], [-0.479, 6.105, 18.768], [-4.812, 8.27, 18.789], [-2.635, 1.782, 18.768], [-6.968, 3.945, 18.778], [-0.456, 3.386, 19.926], [-4.788, 5.546, 19.922], [1.719, 7.724, 19.939], [-2.615, 9.889, 19.938], [-6.392, 7.75, 21.103], [-2.063, 5.581, 21.084], [-4.229, 12.092, 21.114], [0.106, 9.926, 21.098], [-5.349, 9.862, 21.114], [-1.014, 7.689, 21.1], [-7.513, 5.524, 21.097], [-3.176, 3.357, 21.086], [0.632, 5.553, 21.091], [-3.704, 7.72, 21.1], [-1.537, 1.217, 21.098], [-5.87, 3.389, 21.105], [-0.449, 3.384, 22.255], [-4.799, 5.56, 22.266], [1.724, 7.714, 22.267], [-2.623, 9.894, 22.264], [1.745, 5.0, 23.412], [-2.595, 7.169, 23.41], [-0.428, 0.662, 23.429], [-4.766, 2.833, 23.427], [-6.957, 6.634, 23.433], [-2.631, 4.474, 23.403], [-4.793, 10.977, 23.441], [-0.443, 8.803, 23.407], [-0.48, 6.109, 23.403], [-4.822, 8.272, 23.419], [-2.646, 1.772, 23.42], [-6.983, 3.942, 23.435], [-0.462, 3.381, 24.586], [-4.794, 5.549, 24.634], [1.713, 7.726, 24.637], [-2.614, 9.893, 24.589]]}}], "notes_on_the_results": {"notes": ["at electron barriers under 0.20 eV the Fermi level is inside r²SCAN's own conduction band, whose electrons may hold the barrier up", "at hole barriers under −0.07 eV the Fermi level is inside r²SCAN's own valence band, whose holes may hold the barrier up", "the search could add or remove atoms at the chemical potentials given, as if from a reservoir, and the interface energy includes what that gained; had the two crystals been their only source, with pure elements left over, the same cells would give 1.51 J/m², or less if those elements reacted in turn", "the calculated gap is 0.2 to 0.4 eV narrower than the measured one"]}, "run_times": ["structure search with the learned potential PET-MAD (192 atoms): 1,559 s on 16 vCPUs (AMD EPYC).", "r²SCAN relaxation in our DFT code (192 atoms): 525 s on 60 vCPUs (AMD EPYC).", "r²SCAN single point in our DFT code (192 atoms): 1,019 s on 60 vCPUs (AMD EPYC)."]}